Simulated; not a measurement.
{"formula": "La2Ti2SiO9", "space_group": "C2/m", "property": "phonon spectrum", "method": {"name": "harmonic phonons by finite displacements in r²SCAN", "program": "Our DFT code for the forces and phonopy 4.13 for the interpolation, with our own scripts for the force constants and sums", "known_error": "In our tests of r²SCAN, 11 of 136 crystals with a measured structure had an imaginary mode, and in 7 crystals whose lowest mode was at 20i to 73i cm⁻¹, VASP's lay within 9 cm⁻¹ of it."}, "notes": ["The LO–TO splitting is from Born charges and ε∞ found by perturbation theory in our DFT code with r²SCAN.", "The optical frequencies at Γ are without the shift of the longitudinal modes.", "The zone's boundary is listed only where a wave doubles the cell.", "A negative frequency is an imaginary one.", "Wavevectors q are in the reciprocal axes of the conventional cell.", "The remaining notes are on the crystal's structure and ground state.", "In a wide-gap oxide of Ti, V, Nb, Ta, Mo or W, the gap in r²SCAN is typically 0 to 15% below the measured edge of absorption, by our tests."], "caution": "Some of these results are doubtful; see the notes after them.", "structure": {"cell": {"a": 17.025, "b": 5.744, "c": 7.66, "beta": 111.09}, "sites": [["La", "4i", 0.1057, 0, 0.6947], ["La", "4i", 0.2114, 0, 0.3042], ["Ti", "4g", 0, 0.2412, 0], ["Ti", "4i", 0.4187, 0, 0.5523], ["Si", "4i", 0.3382, 0, 0.0208], ["O", "4h", 0, 0.2783, 0.5], ["O", "4i", 0.0242, 0, 0.1779], ["O", "4i", 0.2451, 0, 0.8695], ["O", "4i", 0.3463, 0, 0.2368], ["O", "4i", 0.4726, 0, 0.814], ["O", "8j", 0.1169, 0.2576, 0.0126], ["O", "8j", 0.1605, 0.2604, 0.4819]], "relaxed_in": "r²SCAN", "starting_structure": "a measured one from the Crystallography Open Database"}, "values": {"has_imaginary_modes": null, "highest_frequency_cm-1": 1090, "optical_frequencies_at_gamma_cm-1": [24, 71, 79, 81, 85, 88, 100, 104, 111, 112, 114, 133, 138, 140, 151, 156, 163, 174, 183, 186, 186, 198, 201, 234, 238, 239, 255, 258, 262, 263, 264, 273, 293, 297, 304, 314, 325, 332, 335, 336, 339, 341, 366, 367, 379, 391, 392, 412, 413, 424, 438, 448, 461, 462, 466, 478, 486, 488, 502, 521, 521, 532, 536, 547, 557, 560, 597, 627, 631, 642, 696, 709, 744, 839, 842, 884, 896, 950, 954, 1016, 1041], "highest_longitudinal_frequency_at_gamma_cm-1": 1090, "frequencies_at_zone_boundary_cm-1": {"q = (0, 0, 1/2)": [37, 39, 60, 63, 78, 82, 87, 96, 96, 99, 112, 112, 120, 124, 128, 128, 134, 150, 159, 162, 162, 174, 182, 185, 195, 202, 234, 235, 248, 257, 258, 263, 269, 274, 277, 279, 296, 318, 321, 325, 330, 333, 333, 349, 349, 361, 369, 378, 397, 398, 399, 424, 426, 452, 457, 460, 474, 476, 493, 494, 495, 512, 519, 522, 527, 547, 552, 553, 597, 599, 619, 642, 655, 681, 731, 770, 839, 842, 884, 895, 957, 959, 1016, 1075], "q = (1/2, 1/2, 1/2)": [46, 51, 73, 77, 88, 89, 93, 102, 103, 104, 106, 115, 123, 124, 145, 154, 156, 159, 168, 173, 182, 185, 200, 216, 218, 228, 244, 248, 251, 264, 267, 274, 281, 285, 294, 300, 302, 314, 322, 323, 342, 349, 355, 357, 365, 368, 384, 390, 393, 396, 401, 417, 425, 434, 438, 444, 459, 466, 474, 474, 488, 500, 519, 529, 530, 545, 550, 571, 602, 611, 619, 653, 662, 676, 705, 758, 844, 858, 874, 926, 950, 951, 1029, 1030], "q = (1, 0, 0)": [48, 55, 57, 61, 69, 94, 94, 98, 100, 103, 106, 111, 115, 124, 126, 130, 136, 149, 155, 160, 162, 180, 180, 182, 192, 224, 231, 233, 246, 246, 251, 257, 266, 270, 289, 297, 299, 301, 325, 331, 335, 337, 339, 342, 347, 368, 387, 391, 399, 401, 410, 416, 431, 442, 449, 458, 458, 470, 472, 491, 492, 519, 520, 529, 534, 543, 547, 567, 580, 619, 624, 643, 688, 698, 704, 745, 841, 882, 885, 888, 947, 964, 1015, 1077], "q = (1, 0, 1/2)": [53, 58, 61, 73, 77, 83, 84, 95, 100, 101, 110, 118, 124, 125, 126, 128, 141, 144, 160, 163, 164, 168, 178, 187, 195, 208, 230, 232, 236, 248, 266, 267, 269, 274, 276, 287, 300, 301, 321, 322, 323, 332, 338, 347, 359, 365, 387, 387, 404, 407, 411, 421, 427, 441, 443, 459, 459, 478, 483, 491, 495, 510, 528, 530, 532, 550, 566, 568, 580, 588, 626, 641, 643, 695, 737, 751, 841, 875, 885, 886, 954, 979, 1016, 1049], "q = (1/2, 1/2, 0)": [59, 64, 79, 80, 83, 87, 90, 97, 105, 106, 115, 121, 126, 132, 134, 136, 147, 155, 176, 185, 189, 193, 210, 217, 226, 227, 243, 249, 253, 261, 262, 272, 275, 286, 292, 293, 296, 300, 319, 334, 343, 349, 352, 357, 370, 372, 375, 383, 395, 400, 407, 410, 427, 428, 442, 449, 461, 463, 471, 484, 492, 500, 521, 524, 531, 543, 554, 570, 603, 606, 623, 642, 682, 685, 716, 742, 845, 858, 876, 929, 948, 949, 1028, 1029]}, "dispersion_cm-1": {"(ζ, 0, 0)": {"ζ = 0": [0, 0, 0, 24, 71, 79, 81, 85, 88, 104, 107, 111, 112, 120, 133, 138, 140, 151, 156, 163, 183, 186, 186, 190, 198, 216, 234, 238, 244, 255, 262, 263, 264, 273, 273, 293, 297, 307, 314, 325, 332, 335, 336, 339, 357, 366, 379, 390, 392, 405, 412, 413, 438, 448, 451, 461, 463, 466, 478, 488, 492, 503, 521, 521, 532, 544, 547, 557, 597, 623, 631, 642, 679, 696, 709, 744, 842, 874, 884, 896, 954, 955, 1016, 1078], "ζ = 1/2*": [30, 36, 43, 67, 76, 77, 84, 85, 96, 104, 104, 111, 113, 129, 130, 130, 139, 142, 150, 170, 172, 173, 189, 193, 194, 221, 231, 236, 239, 254, 256, 263, 267, 271, 277, 297, 298, 306, 316, 329, 332, 336, 338, 339, 356, 367, 381, 392, 394, 403, 411, 414, 435, 446, 450, 460, 461, 468, 474, 490, 491, 507, 521, 525, 533, 543, 555, 555, 591, 621, 626, 643, 683, 697, 707, 745, 841, 877, 885, 893, 949, 961, 1016, 1077], "ζ = 1": [48, 55, 57, 61, 69, 94, 94, 98, 100, 103, 106, 111, 115, 124, 126, 130, 136, 149, 155, 160, 162, 180, 180, 182, 192, 224, 231, 233, 246, 246, 251, 257, 266, 270, 289, 297, 299, 301, 325, 331, 335, 337, 339, 342, 347, 368, 387, 391, 399, 401, 410, 416, 431, 442, 449, 458, 458, 470, 472, 491, 492, 519, 520, 529, 534, 543, 547, 567, 580, 619, 624, 643, 688, 698, 704, 745, 841, 882, 885, 888, 947, 964, 1015, 1077]}, "(0, ζ, 0)": {"ζ = 0": [0, 0, 0, 24, 71, 79, 84, 88, 90, 100, 104, 111, 112, 114, 133, 138, 140, 156, 163, 172, 174, 183, 186, 193, 201, 219, 234, 239, 255, 258, 259, 263, 264, 273, 282, 293, 297, 304, 314, 325, 333, 335, 336, 341, 366, 367, 372, 379, 391, 407, 413, 424, 428, 438, 448, 461, 462, 466, 478, 486, 502, 521, 521, 532, 536, 544, 557, 560, 597, 612, 627, 631, 696, 709, 714, 744, 839, 842, 896, 924, 950, 954, 1016, 1041], "ζ = 1/12*": [-14, 17, 34, 41, 69, 81, 84, 87, 96, 100, 104, 111, 113, 114, 132, 140, 142, 154, 162, 174, 176, 186, 186, 193, 201, 221, 234, 238, 253, 259, 260, 264, 266, 275, 283, 293, 297, 302, 315, 325, 334, 336, 336, 342, 366, 367, 375, 379, 390, 408, 413, 422, 431, 438, 449, 460, 461, 464, 476, 486, 501, 518, 522, 530, 536, 545, 558, 561, 599, 612, 626, 631, 695, 706, 717, 744, 837, 844, 895, 925, 950, 954, 1016, 1040], "ζ = 1/2*": [53, 66, 78, 84, 85, 86, 94, 94, 106, 107, 115, 123, 125, 126, 132, 137, 145, 158, 182, 182, 192, 193, 206, 218, 222, 233, 244, 248, 252, 255, 265, 270, 276, 286, 286, 295, 302, 307, 311, 336, 342, 348, 353, 356, 369, 373, 375, 383, 395, 399, 408, 412, 426, 428, 443, 449, 455, 465, 479, 480, 492, 498, 521, 524, 531, 543, 554, 571, 603, 606, 624, 642, 681, 684, 717, 742, 842, 864, 874, 929, 946, 952, 1025, 1032], "ζ = 1": [48, 55, 57, 61, 69, 94, 94, 98, 100, 103, 106, 111, 115, 124, 126, 130, 136, 149, 155, 160, 162, 180, 180, 182, 192, 224, 231, 233, 246, 246, 251, 257, 266, 270, 289, 297, 299, 301, 325, 331, 335, 337, 339, 342, 347, 368, 387, 391, 399, 401, 410, 416, 431, 442, 449, 458, 458, 470, 472, 491, 492, 519, 520, 529, 534, 543, 547, 567, 580, 619, 624, 643, 688, 698, 704, 745, 841, 882, 885, 888, 947, 964, 1015, 1077]}, "(0, 0, ζ)": {"ζ = 0": [0, 0, 0, 24, 79, 79, 81, 85, 88, 104, 109, 111, 112, 124, 138, 140, 141, 151, 156, 163, 183, 186, 186, 190, 198, 203, 234, 238, 243, 255, 262, 263, 264, 271, 273, 293, 297, 314, 315, 325, 332, 335, 336, 339, 342, 366, 370, 379, 392, 393, 412, 413, 438, 448, 458, 461, 466, 478, 479, 488, 490, 521, 521, 529, 532, 538, 547, 557, 597, 606, 631, 633, 642, 709, 744, 748, 839, 842, 884, 896, 954, 957, 1016, 1079], "ζ = 1/8*": [-13, 20, 33, 38, 74, 79, 81, 85, 90, 104, 109, 110, 113, 123, 136, 136, 145, 151, 157, 162, 182, 182, 186, 188, 197, 204, 235, 238, 246, 255, 260, 263, 265, 269, 274, 292, 297, 311, 315, 329, 330, 337, 338, 339, 342, 367, 368, 379, 391, 393, 411, 415, 436, 448, 459, 461, 467, 477, 482, 489, 490, 516, 521, 525, 534, 542, 547, 558, 597, 604, 629, 636, 642, 707, 735, 757, 839, 842, 884, 896, 955, 957, 1016, 1078], "ζ = 1/4*": [11, 35, 56, 65, 66, 75, 82, 84, 92, 103, 108, 112, 113, 123, 131, 133, 146, 150, 159, 163, 172, 180, 182, 185, 196, 206, 237, 238, 253, 256, 258, 258, 265, 267, 276, 288, 297, 312, 318, 325, 331, 335, 338, 344, 347, 362, 374, 376, 391, 394, 408, 419, 431, 450, 460, 460, 470, 475, 490, 491, 491, 508, 520, 526, 529, 547, 548, 559, 597, 601, 626, 642, 642, 698, 730, 765, 839, 842, 884, 895, 956, 957, 1016, 1077], "ζ = 1/2": [37, 39, 60, 63, 78, 82, 87, 96, 96, 99, 112, 112, 120, 124, 128, 128, 134, 150, 159, 162, 162, 174, 182, 185, 195, 202, 234, 235, 248, 257, 258, 263, 269, 274, 277, 279, 296, 318, 321, 325, 330, 333, 333, 349, 349, 361, 369, 378, 397, 398, 399, 424, 426, 452, 457, 460, 474, 476, 493, 494, 495, 512, 519, 522, 527, 547, 552, 553, 597, 599, 619, 642, 655, 681, 731, 770, 839, 842, 884, 895, 957, 959, 1016, 1075]}}, "density_of_states": {"bin_width_cm-1": 100, "percent_of_modes": [10, 18, 16, 15, 14, 9, 6, 2, 4, 3, 2], "percent_imaginary": "<0.1"}, "mean_frequency_cm-1": null, "zero_point_energy_meV_per_atom": null, "vibrational_entropy_J_per_K_mol_atoms": null, "isochoric_heat_capacity_J_per_K_mol_atoms": null}, "ground_state": {"method": "r²SCAN", "program": "our DFT code", "energy_above_hull_meV_per_atom": 0, "magnetic_order": "none"}, "notes_on_the_results": {"notes": ["The force constants are from frozen waves at 6 distinct wavevectors, on a superlattice that is at least 11 Å across. One more wave was calculated, where the interpolation was imaginary.", "It isn't settled whether any mode is imaginary. The lowest calculated mode is 12i cm⁻¹ at q = (0, 0, 1/6). That mode's stiffness is within the calculation's noise of zero. It has 50% of its kinetic energy on La, 30% on O and 16% on Ti, and moves the atoms mostly along b. O moves furthest.", "The sums over the modes don't count as values, since they need every mode to be real, which is in doubt. With every imaginary mode taken as a real one of the same size, the sums over the zone give a mean frequency of 386 cm⁻¹, a zero-point energy of 71.7 meV per atom, and at 298 K an entropy of 19.5 and a heat capacity of 18.4 J/(K·mol of atoms). The lowest gap in the spectrum runs from 770 to 835 cm⁻¹.", "The dispersion's lines are in the reciprocal axes of the conventional cell, and run from Γ up to the wave that doubles the primitive cell. A point with * is interpolated, which is least sure for the lowest branches, and can make a real mode imaginary. At ζ = 0 the longitudinal modes have their shift for that direction. A mode with * that lies below the lowest calculated one may be the interpolation's own error. Here the interpolation may well make the lowest modes too soft."]}, "run_times": {"this_property": ["Our DFT code, r²SCAN single point, 241 runs: from 15 s (28 atoms, 64 k-points) to 4.7 min (168 atoms, 15 k-points) on 16 vCPUs (AMD EPYC), summing to 3.6 h.", "Our DFT code, r²SCAN DFPT permittivity and Born charges with their ground state (28 atoms, 36 k-points, further k-points of its own for the field's response): 30 s on 16 vCPUs (AMD EPYC).", "phonopy, phonon spectrum and thermal properties from given force constants (28 atoms): 12 s on 4 vCPUs (AMD EPYC).", "phonopy, phonon density of states from given force constants (28 atoms): 6 s on 4 vCPUs (AMD EPYC).", "phonopy, phonon dispersion from given force constants (28 atoms): 2 s on 4 vCPUs (AMD EPYC).", "Together these used 58 vCPU-hours."]}}